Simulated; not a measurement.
{"material": "amorphous In₂Ti₂O₇ on GaN", "family": "amorphous insulators on GaN and silicon carbide", "design": {"channel": "GaN", "host": "Ti", "guest": "In", "share": 0.5, "nitrogen": 0}, "what": "one periodic stack of amorphous In₂Ti₂O₇ and GaN(0001), with two interfaces", "formula": "Ga120In20Ti20H18N120O79", "method": "Quenched from the melt with the learned potential PET-MAD, and partly relaxed in r²SCAN with the channel's inner planes held. The barriers use this stack's line-up, HSE06 edges for the channel, and dielectric-dependent PBE0 edges for the vibrating glass. The channel is two mirrored halves, whose backs are capped with hydrogen and face each other across a gap.", "check_against_measurements": {"summary": "Barriers for holes were compared with 18 photoemission values from three groups, mostly of simple oxides on GaN. A change of insulator within one group's values was 0.63 eV off, against 1.03 eV for predicting no change, but among the metal oxides alone it was hardly better than predicting no change. Barriers for electrons failed the same check (1.6 eV off, no better than no change), and oxynitrides, the interface's own dipole and the other properties are unchecked.", "properties": {"barrier for holes": {"bar": "missed, with an error in a change of 0.63 eV, where 0.5 was allowed and predicting no change gives 1.03", "least_change_taken_as_resolved": "0.65 eV"}}, "failed": {"barrier for electrons": "an error in a change of 1.63 eV, against a bar of 0.50 and 1.60 for predicting no change"}}, "known_limit": "Against 12 measured cases on GaN and SiC, ten of this method's conduction edges were within about 0.8 eV, as often high as low. MgO's was about 3 eV too low, and that of an oxide of Al and Ti 1.5 eV too high. So a change in the barrier for electrons between insulators was no better than predicting none.", "caveats": ["By our own rule, a cell is partly crystallised if its cations' strongest Bragg peak is over half a perfect crystal's. Glassy ones have 0.15 to 0.4 of it, and some lie between.", "The hybrid's gaps of these glasses can miss those of real films by about 2 eV either way. Silica's is 9.9 eV against a measured 8.9 (Afanas'ev and Stesmans, 2000), and MgO's barriers on GaN are 2.3 eV for holes and 0.1 for electrons, against a measured 1.2 and 2.8 (Supardan and colleagues, 2019)."], "against_photoemission": "This very pair wasn't compared. In the check's TiO₂ on GaN, the insulator's conduction edge over the channel's valence edge is 0.53 eV above one group's measured value, and the barrier for holes is 0.34 eV above one group's measured value. This design may miss by another amount.", "quench_ps": 13.8, "partly_crystallised": false, "strongest_bragg_peak_of_the_cations": 0.2, "barriers_ev": {"electrons": 0.499, "holes": 0.748}, "r2scan_gap_at_one_k_point_ev": 2.374, "largest_force_left_ev_angstrom": 0.09, "structure_from_learned_potential": {"lattice_angstrom": [[9.567, 5.524, 0.0], [-9.567, 5.524, 0.0], [0.0, 0.0, 46.696]], "sites_fractional": [["Ga", 0.0016, 0.501, 0.6011], ["Ga", 0.1644, 0.8314, 0.6008], ["Ga", 0.9997, 0.001, 0.5991], ["Ga", 0.1675, 0.333, 0.5992], ["Ga", 0.3369, 0.6705, 0.6012], ["Ga", 0.3306, 0.1645, 0.601], ["Ga", 0.5012, 0.4981, 0.6005], ["Ga", 0.6708, 0.8319, 0.6001], ["Ga", 0.4976, 0.9975, 0.6028], ["Ga", 0.6687, 0.3316, 0.6019], ["Ga", 0.8359, 0.6647, 0.5991], ["Ga", 0.8364, 0.1703, 0.601], ["N", 0.1682, 0.6667, 0.5873], ["N", 0.3326, 0.9984, 0.5879], ["N", 0.1684, 0.1669, 0.5859], ["N", 0.3361, 0.5022, 0.5872], ["N", 0.504, 0.8358, 0.5875], ["N", 0.5008, 0.33, 0.588], ["N", 0.668, 0.6639, 0.5867], ["N", 0.8332, 0.0026, 0.5869], ["N", 0.6642, 0.1632, 0.5881], ["N", 0.833, 0.4962, 0.5866], ["N", 0.0001, 0.8342, 0.5865], ["N", 0.0027, 0.3361, 0.5866], ["Ga", 0.1669, 0.6664, 0.5455], ["Ga", 0.3336, 0.9999, 0.5458], ["Ga", 0.1674, 0.1668, 0.5447], ["Ga", 0.334, 0.5007, 0.5454], ["Ga", 0.5005, 0.834, 0.5457], ["Ga", 0.5003, 0.3327, 0.5457], ["Ga", 0.6667, 0.6663, 0.545], ["Ga", 0.8332, 0.0007, 0.5452], ["Ga", 0.6659, 0.1659, 0.546], ["Ga", 0.8331, 0.4988, 0.5452], ["Ga", 0.0004, 0.8336, 0.5449], ["Ga", 0.0003, 0.334, 0.5451], ["N", 0.0, 0.5, 0.5315], ["N", 0.1667, 0.8333, 0.5315], ["N", 0.0, 0.0, 0.5315], ["N", 0.1667, 0.3333, 0.5315], ["N", 0.3333, 0.6667, 0.5315], ["N", 0.3333, 0.1667, 0.5315], ["N", 0.5, 0.5, 0.5315], ["N", 0.6667, 0.8333, 0.5315], ["N", 0.5, 0.0, 0.5315], ["N", 0.6667, 0.3333, 0.5315], ["N", 0.8333, 0.6667, 0.5315], ["N", 0.8333, 0.1667, 0.5315], ["Ga", 0.0, 0.5, 0.4896], ["Ga", 0.1667, 0.8333, 0.4896], ["Ga", 0.0, 0.0, 0.4896], ["Ga", 0.1667, 0.3333, 0.4896], ["Ga", 0.3333, 0.6667, 0.4896], ["Ga", 0.3333, 0.1667, 0.4896], ["Ga", 0.5, 0.5, 0.4896], ["Ga", 0.6667, 0.8333, 0.4896], ["Ga", 0.5, 0.0, 0.4896], ["Ga", 0.6667, 0.3333, 0.4896], ["Ga", 0.8333, 0.6667, 0.4896], ["Ga", 0.8333, 0.1667, 0.4896], ["N", 0.1667, 0.6667, 0.4759], ["N", 0.3333, 1.0, 0.4759], ["N", 0.1667, 0.1667, 0.4759], ["N", 0.3333, 0.5, 0.4759], ["N", 0.5, 0.8333, 0.4759], ["N", 0.5, 0.3333, 0.4759], ["N", 0.6667, 0.6667, 0.4759], ["N", 0.8333, 1.0, 0.4759], ["N", 0.6667, 0.1667, 0.4759], ["N", 0.8333, 0.5, 0.4759], ["N", 0.0, 0.8333, 0.4759], ["N", 1.0, 0.3333, 0.4759], ["Ga", 0.1667, 0.6667, 0.434], ["Ga", 0.3333, 1.0, 0.434], ["Ga", 0.1667, 0.1667, 0.434], ["Ga", 0.3333, 0.5, 0.434], ["Ga", 0.5, 0.8333, 0.434], ["Ga", 0.5, 0.3333, 0.434], ["Ga", 0.6667, 0.6667, 0.434], ["Ga", 0.8333, 1.0, 0.434], ["Ga", 0.6667, 0.1667, 0.434], ["Ga", 0.8333, 0.5, 0.434], ["Ga", 0.0, 0.8333, 0.434], ["Ga", 1.0, 0.3333, 0.434], ["N", 0.0, 0.5, 0.4203], ["N", 0.1667, 0.8333, 0.4203], ["N", 0.0, 0.0, 0.4203], ["N", 0.1667, 0.3333, 0.4203], ["N", 0.3333, 0.6667, 0.4203], ["N", 0.3333, 0.1667, 0.4203], ["N", 0.5, 0.5, 0.4203], ["N", 0.6667, 0.8333, 0.4203], ["N", 0.5, 0.0, 0.4203], ["N", 0.6667, 0.3333, 0.4203], ["N", 0.8333, 0.6667, 0.4203], ["N", 0.8333, 0.1667, 0.4203], ["Ga", 0.0, 0.5, 0.3784], ["Ga", 0.1667, 0.8333, 0.3784], ["Ga", 0.0, 0.0, 0.3784], ["Ga", 0.1667, 0.3333, 0.3784], ["Ga", 0.3333, 0.6667, 0.3784], ["Ga", 0.3333, 0.1667, 0.3784], ["Ga", 0.5, 0.5, 0.3784], ["Ga", 0.6667, 0.8333, 0.3784], ["Ga", 0.5, 0.0, 0.3784], ["Ga", 0.6667, 0.3333, 0.3784], ["Ga", 0.8333, 0.6667, 0.3784], ["Ga", 0.8333, 0.1667, 0.3784], ["N", 0.1667, 0.6667, 0.3647], ["N", 0.3333, 1.0, 0.3647], ["N", 0.1667, 0.1667, 0.3647], ["N", 0.3333, 0.5, 0.3647], ["N", 0.5, 0.8333, 0.3647], ["N", 0.5, 0.3333, 0.3647], ["N", 0.6667, 0.6667, 0.3647], ["N", 0.8333, 1.0, 0.3647], ["N", 0.6667, 0.1667, 0.3647], ["N", 0.8333, 0.5, 0.3647], ["N", 0.0, 0.8333, 0.3647], ["N", 1.0, 0.3333, 0.3647], ["H", 0.3333, 1.0, 0.3428], ["H", 0.1667, 0.1667, 0.3428], ["H", 0.3333, 0.5, 0.3428], ["H", 0.5, 0.8333, 0.3428], ["H", 0.6667, 0.6667, 0.3428], ["H", 0.6667, 0.1667, 0.3428], ["H", 0.8333, 0.5, 0.3428], ["H", 0.0, 0.8333, 0.3428], ["H", 1.0, 0.3333, 0.3428], ["Ga", 0.0016, 0.497, 0.9998], ["Ga", 0.162, 0.8286, 0.9984], ["Ga", 0.9977, 0.9991, 0.0005], ["Ga", 0.1708, 0.3338, 0.9998], ["Ga", 0.3375, 0.6665, 0.998], ["Ga", 0.3344, 0.1713, 0.9995], ["Ga", 0.5034, 0.5017, 0.9993], ["Ga", 0.6708, 0.8324, 0.0006], ["Ga", 0.501, 0.0001, 0.0068], ["Ga", 0.6692, 0.3342, 0.9992], ["Ga", 0.8332, 0.6633, 0.9975], ["Ga", 0.8351, 0.1627, 0.0019], ["N", 0.171, 0.667, 0.0124], ["N", 0.3312, 0.9989, 0.0124], ["N", 0.1663, 0.1651, 0.0143], ["N", 0.3381, 0.5032, 0.0137], ["N", 0.5023, 0.8336, 0.014], ["N", 0.5023, 0.3345, 0.0133], ["N", 0.6697, 0.6649, 0.0138], ["N", 0.8326, 0.9969, 0.0153], ["N", 0.6673, 0.1678, 0.0144], ["N", 0.8356, 0.4991, 0.0137], ["N", 0.9979, 0.83, 0.0132], ["N", 0.0028, 0.3316, 0.0139], ["Ga", 0.1676, 0.6667, 0.0547], ["Ga", 0.3309, 0.9998, 0.0556], ["Ga", 0.1663, 0.1666, 0.0555], ["Ga", 0.3343, 0.5005, 0.0552], ["Ga", 0.5002, 0.8314, 0.0561], ["Ga", 0.5005, 0.334, 0.0551], ["Ga", 0.6676, 0.6658, 0.0552], ["Ga", 0.8335, 0.9992, 0.0562], ["Ga", 0.6683, 0.1689, 0.0564], ["Ga", 0.8339, 0.5007, 0.0551], ["Ga", 0.9988, 0.8321, 0.0549], ["Ga", 0.0013, 0.3339, 0.0555], ["N", 0.0, 0.5, 0.0693], ["N", 0.1667, 0.8333, 0.0693], ["N", 0.0, 0.0, 0.0693], ["N", 0.1667, 0.3333, 0.0693], ["N", 0.3333, 0.6667, 0.0693], ["N", 0.3333, 0.1667, 0.0693], ["N", 0.5, 0.5, 0.0693], ["N", 0.6667, 0.8333, 0.0693], ["N", 0.5, 0.0, 0.0693], ["N", 0.6667, 0.3333, 0.0693], ["N", 0.8333, 0.6667, 0.0693], ["N", 0.8333, 0.1667, 0.0693], ["Ga", 0.0, 0.5, 0.1112], ["Ga", 0.1667, 0.8333, 0.1112], ["Ga", 0.0, 0.0, 0.1112], ["Ga", 0.1667, 0.3333, 0.1112], ["Ga", 0.3333, 0.6667, 0.1112], ["Ga", 0.3333, 0.1667, 0.1112], ["Ga", 0.5, 0.5, 0.1112], ["Ga", 0.6667, 0.8333, 0.1112], ["Ga", 0.5, 0.0, 0.1112], ["Ga", 0.6667, 0.3333, 0.1112], ["Ga", 0.8333, 0.6667, 0.1112], ["Ga", 0.8333, 0.1667, 0.1112], ["N", 0.1667, 0.6667, 0.1249], ["N", 0.3333, 1.0, 0.1249], ["N", 0.1667, 0.1667, 0.1249], ["N", 0.3333, 0.5, 0.1249], ["N", 0.5, 0.8333, 0.1249], ["N", 0.5, 0.3333, 0.1249], ["N", 0.6667, 0.6667, 0.1249], ["N", 0.8333, 1.0, 0.1249], ["N", 0.6667, 0.1667, 0.1249], ["N", 0.8333, 0.5, 0.1249], ["N", 0.0, 0.8333, 0.1249], ["N", 1.0, 0.3333, 0.1249], ["Ga", 0.1667, 0.6667, 0.1669], ["Ga", 0.3333, 1.0, 0.1669], ["Ga", 0.1667, 0.1667, 0.1669], ["Ga", 0.3333, 0.5, 0.1669], ["Ga", 0.5, 0.8333, 0.1669], ["Ga", 0.5, 0.3333, 0.1669], ["Ga", 0.6667, 0.6667, 0.1669], ["Ga", 0.8333, 1.0, 0.1669], ["Ga", 0.6667, 0.1667, 0.1669], ["Ga", 0.8333, 0.5, 0.1669], ["Ga", 0.0, 0.8333, 0.1669], ["Ga", 1.0, 0.3333, 0.1669], ["N", 0.0, 0.5, 0.1806], ["N", 0.1667, 0.8333, 0.1806], ["N", 0.0, 0.0, 0.1806], ["N", 0.1667, 0.3333, 0.1806], ["N", 0.3333, 0.6667, 0.1806], ["N", 0.3333, 0.1667, 0.1806], ["N", 0.5, 0.5, 0.1806], ["N", 0.6667, 0.8333, 0.1806], ["N", 0.5, 0.0, 0.1806], ["N", 0.6667, 0.3333, 0.1806], ["N", 0.8333, 0.6667, 0.1806], ["N", 0.8333, 0.1667, 0.1806], ["Ga", 0.0, 0.5, 0.2225], ["Ga", 0.1667, 0.8333, 0.2225], ["Ga", 0.0, 0.0, 0.2225], ["Ga", 0.1667, 0.3333, 0.2225], ["Ga", 0.3333, 0.6667, 0.2225], ["Ga", 0.3333, 0.1667, 0.2225], ["Ga", 0.5, 0.5, 0.2225], ["Ga", 0.6667, 0.8333, 0.2225], ["Ga", 0.5, 0.0, 0.2225], ["Ga", 0.6667, 0.3333, 0.2225], ["Ga", 0.8333, 0.6667, 0.2225], ["Ga", 0.8333, 0.1667, 0.2225], ["N", 0.1667, 0.6667, 0.2362], ["N", 0.3333, 1.0, 0.2362], ["N", 0.1667, 0.1667, 0.2362], ["N", 0.3333, 0.5, 0.2362], ["N", 0.5, 0.8333, 0.2362], ["N", 0.5, 0.3333, 0.2362], ["N", 0.6667, 0.6667, 0.2362], ["N", 0.8333, 1.0, 0.2362], ["N", 0.6667, 0.1667, 0.2362], ["N", 0.8333, 0.5, 0.2362], ["N", 0.0, 0.8333, 0.2362], ["N", 1.0, 0.3333, 0.2362], ["H", 0.3333, 1.0, 0.258], ["H", 0.1667, 0.1667, 0.258], ["H", 0.3333, 0.5, 0.258], ["H", 0.5, 0.8333, 0.258], ["H", 0.6667, 0.6667, 0.258], ["H", 0.6667, 0.1667, 0.258], ["H", 0.8333, 0.5, 0.258], ["H", 0.0, 0.8333, 0.258], ["H", 1.0, 0.3333, 0.258], ["O", 0.864, 0.342, 0.851], ["Ti", 0.8343, 0.3402, 0.6612], ["Ti", 0.1793, 0.8146, 0.8809], ["Ti", 0.7813, 0.5504, 0.7175], ["Ti", 0.9946, 0.6707, 0.6628], ["O", 0.475, 0.9785, 0.643], ["O", 0.7189, 0.3922, 0.739], ["O", 0.3584, 0.3141, 0.8608], ["O", 0.1888, 0.1936, 0.9139], ["O", 0.5148, 0.0833, 0.8262], ["O", 0.0114, 0.0372, 0.6376], ["In", 0.6238, 0.189, 0.7225], ["O", 0.6757, 0.3328, 0.9599], ["O", 0.4942, 0.3455, 0.9166], ["Ti", 0.1709, 0.9923, 0.7754], ["In", 0.8003, 0.8207, 0.7606], ["In", 0.8531, 0.5031, 0.8711], ["O", 0.6928, 0.6429, 0.7342], ["O", 0.0307, 0.1921, 0.6906], ["Ti", 0.0377, 0.8913, 0.7103], ["O", 0.1162, 0.3322, 0.7971], ["O", 0.528, 0.5157, 0.9588], ["O", 0.8908, 0.7382, 0.6894], ["O", 0.005, 0.4869, 0.9609], ["O", 0.9841, 0.9083, 0.7879], ["In", 0.5446, 0.8556, 0.6629], ["O", 0.8334, 0.1537, 0.7453], ["O", 0.3879, 0.6918, 0.9598], ["O", 0.9185, 0.9375, 0.9016], ["O", 0.1967, 0.6877, 0.9075], ["O", 0.2162, 0.3524, 0.9622], ["Ti", 0.3209, 0.3297, 0.9358], ["O", 0.1455, 0.0239, 0.6852], ["In", 0.854, 0.513, 0.7792], ["O", 0.2333, 0.9065, 0.7979], ["O", 0.1041, 0.2611, 0.7466], ["O", 0.328, 0.179, 0.9605], ["O", 0.7954, 0.1323, 0.9082], ["O", 0.4344, 0.8248, 0.7979], ["O", 0.92, 0.5206, 0.691], ["In", 0.741, 0.765, 0.8816], ["O", 0.924, 0.6331, 0.82], ["Ti", 0.262, 0.3386, 0.7738], ["In", 0.2331, 0.3697, 0.8373], ["In", 0.1554, 0.0097, 0.9408], ["O", 0.9191, 0.9536, 0.7255], ["O", 0.1921, 0.494, 0.6987], ["O", 0.8164, 0.1399, 0.9637], ["O", 0.3064, 0.8242, 0.8551], ["Ti", 0.5159, 0.675, 0.9393], ["O", 0.8221, 0.629, 0.9581], ["O", 0.2187, 0.9666, 0.9019], ["Ti", 0.2177, 0.5324, 0.8992], ["Ti", 0.9699, 0.8155, 0.8247], ["O", 0.846, 0.8346, 0.8438], ["O", 0.6914, 0.6909, 0.7948], ["O", 0.586, 0.5819, 0.8523], ["In", 0.6826, 0.2733, 0.8252], ["O", 0.3566, 0.6831, 0.6405], ["O", 0.27, 0.183, 0.7792], ["O", 0.8498, 0.6631, 0.6384], ["O", 0.5115, 0.035, 0.7509], ["In", 0.0082, 0.6437, 0.9348], ["Ti", 0.5235, 0.4182, 0.8783], ["In", 0.1214, 0.6252, 0.7227], ["Ti", 0.3742, 0.9137, 0.8213], ["O", 0.8542, 0.2217, 0.6389], ["O", 0.3078, 0.324, 0.6858], ["O", 0.1197, 0.9143, 0.8495], ["O", 0.1819, 0.3301, 0.6386], ["O", 0.6403, 0.3676, 0.862], ["O", 0.1469, 0.8177, 0.6402], ["O", 0.6164, 0.8318, 0.7527], ["Ti", 0.4713, 0.8636, 0.76], ["O", 0.9427, 0.6582, 0.7444], ["O", 0.6738, 0.8178, 0.9618], ["O", 0.6844, 0.8227, 0.6392], ["O", 0.3542, 0.4413, 0.7404], ["O", 0.4665, 0.144, 0.6916], ["O", 0.2233, 0.5162, 0.862], ["In", 0.8545, 0.3047, 0.9373], ["O", 0.3386, 0.7238, 0.7369], ["O", 0.316, 0.157, 0.6414], ["O", 0.0571, 0.1848, 0.853], ["O", 0.5125, 0.6672, 0.6853], ["In", 0.3323, 0.5095, 0.6612], ["O", 0.1398, 0.8265, 0.9591], ["Ti", 0.8499, 0.0892, 0.7104], ["O", 0.9865, 0.0001, 0.9616], ["In", 0.3044, 0.9758, 0.6677], ["O", 0.6075, 0.7926, 0.9094], ["O", 0.145, 0.7819, 0.6931], ["O", 0.0466, 0.3879, 0.9072], ["In", 0.1078, 0.0598, 0.8774], ["O", 0.6763, 0.3291, 0.6425], ["In", 0.4921, 0.313, 0.6665], ["Ti", 0.9666, 0.3023, 0.7698], ["O", 0.7915, 0.2332, 0.6942], ["O", 0.0283, 0.4674, 0.7538], ["O", 0.9851, 0.6974, 0.8868], ["In", 0.8171, 0.9859, 0.9348], ["O", 0.6565, 0.4266, 0.8024], ["O", 0.8344, 0.3161, 0.792], ["O", 0.6853, 0.5789, 0.903], ["O", 0.5049, 0.4908, 0.6404], ["In", 0.5012, 0.6438, 0.7293], ["Ti", 0.5845, 0.5402, 0.8137], ["In", 0.6911, 0.6647, 0.6637], ["O", 0.6469, 0.4839, 0.6885], ["In", 0.9297, 0.2323, 0.8757], ["O", 0.392, 0.4569, 0.8027], ["Ti", 0.6705, 0.473, 0.9365], ["Ti", 0.1336, 0.1629, 0.6606], ["O", 0.825, 0.4552, 0.9157], ["Ti", 0.1938, 0.3444, 0.7127], ["O", 0.3665, 0.5109, 0.9148], ["O", 0.6889, 0.9615, 0.696], ["O", 0.1664, 0.9384, 0.7397], ["O", 0.9862, 0.5125, 0.6409]]}, "structure_after_r2scan": {"lattice_angstrom": [[9.567, 5.524, 0.0], [-9.567, 5.524, 0.0], [0.0, 0.0, 46.696]], "sites_fractional": [["Ga", 0.0012, 0.5025, 0.6015], ["Ga", 0.1641, 0.8327, 0.601], ["Ga", 0.9999, 0.0022, 0.5994], ["Ga", 0.1677, 0.334, 0.5991], ["Ga", 0.337, 0.672, 0.601], ["Ga", 0.3305, 0.1656, 0.6013], ["Ga", 0.5017, 0.4994, 0.6005], ["Ga", 0.6709, 0.8333, 0.6003], ["Ga", 0.4975, 0.9986, 0.6026], ["Ga", 0.6681, 0.3322, 0.6015], ["Ga", 0.8356, 0.6657, 0.5994], ["Ga", 0.8359, 0.1712, 0.6006], ["N", 0.1677, 0.668, 0.5875], ["N", 0.3322, 0.9994, 0.588], ["N", 0.1684, 0.1678, 0.586], ["N", 0.3363, 0.5032, 0.5872], ["N", 0.5044, 0.8371, 0.5874], ["N", 0.5003, 0.331, 0.5879], ["N", 0.6683, 0.6654, 0.5868], ["N", 0.8339, 0.0037, 0.5869], ["N", 0.6641, 0.1642, 0.5878], ["N", 0.8333, 0.4976, 0.5867], ["N", 1.0, 0.8352, 0.5866], ["N", 0.0029, 0.3379, 0.5868], ["Ga", 0.1666, 0.6665, 0.5456], ["Ga", 0.3335, 1.0, 0.5458], ["Ga", 0.1674, 0.1669, 0.5448], ["Ga", 0.334, 0.5009, 0.5454], ["Ga", 0.5007, 0.8344, 0.5456], ["Ga", 0.5002, 0.3328, 0.5457], ["Ga", 0.6668, 0.6665, 0.5451], ["Ga", 0.8333, 0.0008, 0.5452], ["Ga", 0.6658, 0.1659, 0.5458], ["Ga", 0.8333, 0.4992, 0.5452], ["Ga", 0.0003, 0.8337, 0.545], ["Ga", 0.0004, 0.3344, 0.5452], ["N", 0.0, 0.5, 0.5315], ["N", 0.1667, 0.8333, 0.5315], ["N", 0.0, 0.0, 0.5315], ["N", 0.1667, 0.3333, 0.5315], ["N", 0.3333, 0.6667, 0.5315], ["N", 0.3333, 0.1667, 0.5315], ["N", 0.5, 0.5, 0.5315], ["N", 0.6667, 0.8333, 0.5315], ["N", 0.5, 0.0, 0.5315], ["N", 0.6667, 0.3333, 0.5315], ["N", 0.8333, 0.6667, 0.5315], ["N", 0.8333, 0.1667, 0.5315], ["Ga", 0.0, 0.5, 0.4896], ["Ga", 0.1667, 0.8333, 0.4896], ["Ga", 0.0, 0.0, 0.4896], ["Ga", 0.1667, 0.3333, 0.4896], ["Ga", 0.3333, 0.6667, 0.4896], ["Ga", 0.3333, 0.1667, 0.4896], ["Ga", 0.5, 0.5, 0.4896], ["Ga", 0.6667, 0.8333, 0.4896], ["Ga", 0.5, 0.0, 0.4896], ["Ga", 0.6667, 0.3333, 0.4896], ["Ga", 0.8333, 0.6667, 0.4896], ["Ga", 0.8333, 0.1667, 0.4896], ["N", 0.1667, 0.6667, 0.4759], ["N", 0.3333, 1.0, 0.4759], ["N", 0.1667, 0.1667, 0.4759], ["N", 0.3333, 0.5, 0.4759], ["N", 0.5, 0.8333, 0.4759], ["N", 0.5, 0.3333, 0.4759], ["N", 0.6667, 0.6667, 0.4759], ["N", 0.8333, 1.0, 0.4759], ["N", 0.6667, 0.1667, 0.4759], ["N", 0.8333, 0.5, 0.4759], ["N", 0.0, 0.8333, 0.4759], ["N", 1.0, 0.3333, 0.4759], ["Ga", 0.1667, 0.6667, 0.434], ["Ga", 0.3333, 1.0, 0.434], ["Ga", 0.1667, 0.1667, 0.434], ["Ga", 0.3333, 0.5, 0.434], ["Ga", 0.5, 0.8333, 0.434], ["Ga", 0.5, 0.3333, 0.434], ["Ga", 0.6667, 0.6667, 0.434], ["Ga", 0.8333, 1.0, 0.434], ["Ga", 0.6667, 0.1667, 0.434], ["Ga", 0.8333, 0.5, 0.434], ["Ga", 0.0, 0.8333, 0.434], ["Ga", 1.0, 0.3333, 0.434], ["N", 0.0, 0.5, 0.4203], ["N", 0.1667, 0.8333, 0.4203], ["N", 0.0, 0.0, 0.4203], ["N", 0.1667, 0.3333, 0.4203], ["N", 0.3333, 0.6667, 0.4203], ["N", 0.3333, 0.1667, 0.4203], ["N", 0.5, 0.5, 0.4203], ["N", 0.6667, 0.8333, 0.4203], ["N", 0.5, 0.0, 0.4203], ["N", 0.6667, 0.3333, 0.4203], ["N", 0.8333, 0.6667, 0.4203], ["N", 0.8333, 0.1667, 0.4203], ["Ga", 0.0, 0.5, 0.3784], ["Ga", 0.1667, 0.8333, 0.3784], ["Ga", 0.0, 0.0, 0.3784], ["Ga", 0.1667, 0.3333, 0.3784], ["Ga", 0.3333, 0.6667, 0.3784], ["Ga", 0.3333, 0.1667, 0.3784], ["Ga", 0.5, 0.5, 0.3784], ["Ga", 0.6667, 0.8333, 0.3784], ["Ga", 0.5, 0.0, 0.3784], ["Ga", 0.6667, 0.3333, 0.3784], ["Ga", 0.8333, 0.6667, 0.3784], ["Ga", 0.8333, 0.1667, 0.3784], ["N", 0.1667, 0.6667, 0.3647], ["N", 0.3333, 1.0, 0.3647], ["N", 0.1667, 0.1667, 0.3647], ["N", 0.3333, 0.5, 0.3647], ["N", 0.5, 0.8333, 0.3647], ["N", 0.5, 0.3333, 0.3647], ["N", 0.6667, 0.6667, 0.3647], ["N", 0.8333, 1.0, 0.3647], ["N", 0.6667, 0.1667, 0.3647], ["N", 0.8333, 0.5, 0.3647], ["N", 0.0, 0.8333, 0.3647], ["N", 1.0, 0.3333, 0.3647], ["H", 0.3333, 1.0, 0.3428], ["H", 0.1667, 0.1667, 0.3428], ["H", 0.3333, 0.5, 0.3428], ["H", 0.5, 0.8333, 0.3428], ["H", 0.6667, 0.6667, 0.3428], ["H", 0.6667, 0.1667, 0.3428], ["H", 0.8333, 0.5, 0.3428], ["H", 0.0, 0.8333, 0.3428], ["H", 1.0, 0.3333, 0.3428], ["Ga", 0.9985, 0.4971, 0.9994], ["Ga", 0.1597, 0.828, 0.9984], ["Ga", 0.9957, 0.9982, 0.0004], ["Ga", 0.1677, 0.333, 0.0006], ["Ga", 0.3341, 0.6658, 0.9985], ["Ga", 0.3321, 0.171, 0.9997], ["Ga", 0.5003, 0.5012, 0.9994], ["Ga", 0.668, 0.8319, 0.9997], ["Ga", 0.4995, 1.0, 0.0066], ["Ga", 0.6659, 0.3343, 0.9994], ["Ga", 0.8296, 0.6623, 0.9975], ["Ga", 0.8339, 0.164, 0.0023], ["N", 0.1679, 0.6664, 0.0124], ["N", 0.3295, 0.9985, 0.0123], ["N", 0.1639, 0.1641, 0.0144], ["N", 0.3356, 0.5025, 0.0139], ["N", 0.5005, 0.8332, 0.0138], ["N", 0.4997, 0.3345, 0.0135], ["N", 0.667, 0.6655, 0.0134], ["N", 0.8302, 0.9963, 0.0149], ["N", 0.6656, 0.1681, 0.0144], ["N", 0.8329, 0.499, 0.0137], ["N", 0.9954, 0.8291, 0.0131], ["N", 0.001, 0.3331, 0.0141], ["Ga", 0.1669, 0.6665, 0.0547], ["Ga", 0.3306, 0.9997, 0.0556], ["Ga", 0.1658, 0.1664, 0.0556], ["Ga", 0.3341, 0.5004, 0.0553], ["Ga", 0.5002, 0.8314, 0.056], ["Ga", 0.5002, 0.3342, 0.0552], ["Ga", 0.6674, 0.6661, 0.055], ["Ga", 0.8331, 0.9989, 0.056], ["Ga", 0.6679, 0.1688, 0.0564], ["Ga", 0.8336, 0.5007, 0.055], ["Ga", 0.9983, 0.832, 0.0549], ["Ga", 0.0011, 0.3343, 0.0556], ["N", 0.0, 0.5, 0.0693], ["N", 0.1667, 0.8333, 0.0693], ["N", 0.0, 0.0, 0.0693], ["N", 0.1667, 0.3333, 0.0693], ["N", 0.3333, 0.6667, 0.0693], ["N", 0.3333, 0.1667, 0.0693], ["N", 0.5, 0.5, 0.0693], ["N", 0.6667, 0.8333, 0.0693], ["N", 0.5, 0.0, 0.0693], ["N", 0.6667, 0.3333, 0.0693], ["N", 0.8333, 0.6667, 0.0693], ["N", 0.8333, 0.1667, 0.0693], ["Ga", 0.0, 0.5, 0.1112], ["Ga", 0.1667, 0.8333, 0.1112], ["Ga", 0.0, 0.0, 0.1112], ["Ga", 0.1667, 0.3333, 0.1112], ["Ga", 0.3333, 0.6667, 0.1112], ["Ga", 0.3333, 0.1667, 0.1112], ["Ga", 0.5, 0.5, 0.1112], ["Ga", 0.6667, 0.8333, 0.1112], ["Ga", 0.5, 0.0, 0.1112], ["Ga", 0.6667, 0.3333, 0.1112], ["Ga", 0.8333, 0.6667, 0.1112], ["Ga", 0.8333, 0.1667, 0.1112], ["N", 0.1667, 0.6667, 0.1249], ["N", 0.3333, 1.0, 0.1249], ["N", 0.1667, 0.1667, 0.1249], ["N", 0.3333, 0.5, 0.1249], ["N", 0.5, 0.8333, 0.1249], ["N", 0.5, 0.3333, 0.1249], ["N", 0.6667, 0.6667, 0.1249], ["N", 0.8333, 1.0, 0.1249], ["N", 0.6667, 0.1667, 0.1249], ["N", 0.8333, 0.5, 0.1249], ["N", 0.0, 0.8333, 0.1249], ["N", 1.0, 0.3333, 0.1249], ["Ga", 0.1667, 0.6667, 0.1669], ["Ga", 0.3333, 1.0, 0.1669], ["Ga", 0.1667, 0.1667, 0.1669], ["Ga", 0.3333, 0.5, 0.1669], ["Ga", 0.5, 0.8333, 0.1669], ["Ga", 0.5, 0.3333, 0.1669], ["Ga", 0.6667, 0.6667, 0.1669], ["Ga", 0.8333, 1.0, 0.1669], ["Ga", 0.6667, 0.1667, 0.1669], ["Ga", 0.8333, 0.5, 0.1669], ["Ga", 0.0, 0.8333, 0.1669], ["Ga", 1.0, 0.3333, 0.1669], ["N", 0.0, 0.5, 0.1806], ["N", 0.1667, 0.8333, 0.1806], ["N", 0.0, 0.0, 0.1806], ["N", 0.1667, 0.3333, 0.1806], ["N", 0.3333, 0.6667, 0.1806], ["N", 0.3333, 0.1667, 0.1806], ["N", 0.5, 0.5, 0.1806], ["N", 0.6667, 0.8333, 0.1806], ["N", 0.5, 0.0, 0.1806], ["N", 0.6667, 0.3333, 0.1806], ["N", 0.8333, 0.6667, 0.1806], ["N", 0.8333, 0.1667, 0.1806], ["Ga", 0.0, 0.5, 0.2225], ["Ga", 0.1667, 0.8333, 0.2225], ["Ga", 0.0, 0.0, 0.2225], ["Ga", 0.1667, 0.3333, 0.2225], ["Ga", 0.3333, 0.6667, 0.2225], ["Ga", 0.3333, 0.1667, 0.2225], ["Ga", 0.5, 0.5, 0.2225], ["Ga", 0.6667, 0.8333, 0.2225], ["Ga", 0.5, 0.0, 0.2225], ["Ga", 0.6667, 0.3333, 0.2225], ["Ga", 0.8333, 0.6667, 0.2225], ["Ga", 0.8333, 0.1667, 0.2225], ["N", 0.1667, 0.6667, 0.2362], ["N", 0.3333, 1.0, 0.2362], ["N", 0.1667, 0.1667, 0.2362], ["N", 0.3333, 0.5, 0.2362], ["N", 0.5, 0.8333, 0.2362], ["N", 0.5, 0.3333, 0.2362], ["N", 0.6667, 0.6667, 0.2362], ["N", 0.8333, 1.0, 0.2362], ["N", 0.6667, 0.1667, 0.2362], ["N", 0.8333, 0.5, 0.2362], ["N", 0.0, 0.8333, 0.2362], ["N", 1.0, 0.3333, 0.2362], ["H", 0.3333, 1.0, 0.258], ["H", 0.1667, 0.1667, 0.258], ["H", 0.3333, 0.5, 0.258], ["H", 0.5, 0.8333, 0.258], ["H", 0.6667, 0.6667, 0.258], ["H", 0.6667, 0.1667, 0.258], ["H", 0.8333, 0.5, 0.258], ["H", 0.0, 0.8333, 0.258], ["H", 1.0, 0.3333, 0.258], ["O", 0.8532, 0.3434, 0.8516], ["Ti", 0.8327, 0.3402, 0.6601], ["Ti", 0.1579, 0.81, 0.8801], ["Ti", 0.7796, 0.5514, 0.7177], ["Ti", 0.9938, 0.6776, 0.663], ["O", 0.474, 0.9807, 0.6428], ["O", 0.7095, 0.394, 0.739], ["O", 0.341, 0.3092, 0.8604], ["O", 0.1731, 0.1879, 0.9144], ["O", 0.5314, 0.064, 0.8283], ["O", 0.0128, 0.0362, 0.638], ["In", 0.6286, 0.1899, 0.7232], ["O", 0.665, 0.3313, 0.9601], ["O", 0.4802, 0.3401, 0.9167], ["Ti", 0.1575, 0.9942, 0.7778], ["In", 0.798, 0.8043, 0.7588], ["In", 0.8353, 0.5055, 0.8702], ["O", 0.6773, 0.6432, 0.7294], ["O", 0.0297, 0.1944, 0.6903], ["Ti", 0.0378, 0.9014, 0.7108], ["O", 0.1012, 0.3436, 0.7965], ["O", 0.5152, 0.5114, 0.9589], ["O", 0.8951, 0.7494, 0.6894], ["O", 0.9924, 0.4884, 0.9604], ["O", 0.9706, 0.9031, 0.79], ["In", 0.5448, 0.8603, 0.663], ["O", 0.8221, 0.1683, 0.7445], ["O", 0.3741, 0.6868, 0.9599], ["O", 0.8934, 0.9359, 0.9008], ["O", 0.1817, 0.6878, 0.9065], ["O", 0.201, 0.3461, 0.9626], ["Ti", 0.3063, 0.3273, 0.9361], ["O", 0.152, 0.0344, 0.6865], ["In", 0.8107, 0.5184, 0.7824], ["O", 0.2512, 0.9397, 0.7995], ["O", 0.0899, 0.2672, 0.7456], ["O", 0.3233, 0.1803, 0.9608], ["O", 0.7804, 0.1307, 0.909], ["O", 0.4112, 0.8076, 0.7961], ["O", 0.9298, 0.5379, 0.6933], ["In", 0.7127, 0.7634, 0.8821], ["O", 0.8798, 0.6188, 0.8267], ["Ti", 0.2423, 0.3425, 0.7737], ["In", 0.2167, 0.3693, 0.8374], ["In", 0.156, 0.0103, 0.9409], ["O", 0.917, 0.9613, 0.7258], ["O", 0.193, 0.4956, 0.6965], ["O", 0.8185, 0.1472, 0.9641], ["O", 0.2784, 0.8178, 0.8529], ["Ti", 0.5017, 0.6713, 0.9392], ["O", 0.8103, 0.6273, 0.958], ["O", 0.2029, 0.9657, 0.9003], ["Ti", 0.2046, 0.5325, 0.8995], ["Ti", 0.9233, 0.8055, 0.8264], ["O", 0.8045, 0.8407, 0.8434], ["O", 0.6993, 0.6657, 0.7933], ["O", 0.5686, 0.5725, 0.8515], ["In", 0.6725, 0.2666, 0.8262], ["O", 0.3558, 0.6857, 0.6401], ["O", 0.2441, 0.1848, 0.7801], ["O", 0.8478, 0.6648, 0.6388], ["O", 0.5118, 0.037, 0.7518], ["In", 0.9933, 0.6445, 0.9346], ["Ti", 0.5051, 0.4099, 0.8785], ["In", 0.135, 0.6289, 0.7191], ["Ti", 0.3734, 0.9099, 0.821], ["O", 0.8513, 0.2196, 0.6386], ["O", 0.3087, 0.3269, 0.686], ["O", 0.0776, 0.9014, 0.8493], ["O", 0.1817, 0.3306, 0.6385], ["O", 0.6209, 0.358, 0.8626], ["O", 0.145, 0.8222, 0.6405], ["O", 0.6172, 0.83, 0.755], ["Ti", 0.4732, 0.8653, 0.7599], ["O", 0.9021, 0.6675, 0.7496], ["O", 0.6642, 0.8195, 0.9604], ["O", 0.6845, 0.8269, 0.6395], ["O", 0.3424, 0.4448, 0.7407], ["O", 0.4697, 0.146, 0.6921], ["O", 0.2176, 0.5201, 0.8625], ["In", 0.8403, 0.3058, 0.9373], ["O", 0.3485, 0.7317, 0.7338], ["O", 0.3166, 0.159, 0.6416], ["O", 0.042, 0.1855, 0.8532], ["O", 0.5107, 0.6729, 0.6846], ["In", 0.3347, 0.5123, 0.6604], ["O", 0.1351, 0.8254, 0.959], ["Ti", 0.8507, 0.0961, 0.7115], ["O", 0.9822, 0.9946, 0.9613], ["In", 0.3061, 0.9802, 0.6682], ["O", 0.5669, 0.777, 0.9076], ["O", 0.1496, 0.7918, 0.6935], ["O", 0.0325, 0.3881, 0.9068], ["In", 0.0864, 0.0557, 0.8778], ["O", 0.6746, 0.3287, 0.6418], ["In", 0.4933, 0.3146, 0.6668], ["Ti", 0.9586, 0.3236, 0.7686], ["O", 0.7967, 0.2458, 0.6937], ["O", 0.0319, 0.4853, 0.7514], ["O", 0.9664, 0.6963, 0.8889], ["In", 0.8176, 0.9947, 0.9362], ["O", 0.6123, 0.3954, 0.8037], ["O", 0.8284, 0.3386, 0.7912], ["O", 0.6626, 0.577, 0.9032], ["O", 0.5058, 0.4933, 0.6404], ["In", 0.4928, 0.6471, 0.7287], ["Ti", 0.5635, 0.5273, 0.8139], ["In", 0.6907, 0.6694, 0.6648], ["O", 0.6541, 0.4857, 0.687], ["In", 0.9123, 0.2294, 0.8763], ["O", 0.3759, 0.4586, 0.8029], ["Ti", 0.656, 0.469, 0.9362], ["Ti", 0.1335, 0.1647, 0.6607], ["O", 0.8047, 0.4513, 0.915], ["Ti", 0.191, 0.3463, 0.7123], ["O", 0.3478, 0.5015, 0.9155], ["O", 0.6879, 0.9726, 0.6968], ["O", 0.1511, 0.9333, 0.7422], ["O", 0.9844, 0.5155, 0.6414]]}, "definitions": "The barrier for holes is the channel's valence edge less the insulator's, and that for electrons is the insulator's conduction edge less the channel's. By our own rule, the glass's valence edge passes over one filled level for every 20 anions, which in oxides usually puts it 0.2 to 0.7 eV under the highest, and with nitrogen can put it further. Its conduction edge passes over up to as many empty levels that are spread over fewer than ten atoms.", "run_times": ["r²SCAN and HSE06 on the channel's crystal (4 atoms): 11 s on 16 vCPUs (Intel Xeon).", "melt, quench and vibrations of the glass with PET-MAD, 6 runs (110 atoms): 2,303 to 4,123 s each on 4 vCPUs (AMD EPYC).", "r²SCAN relaxation of the glass in the DFT code, 6 runs (110 atoms): 194 to 642 s each on 16 vCPUs (AMD EPYC).", "levels of the glass in the DFT code, once with HSE06 and twice with dielectric-dependent PBE0, 6 runs (110 atoms): 297 to 494 s each on 16 vCPUs (AMD EPYC).", "melt and quench of the insulator on the channel with PET-MAD, 10 runs (287 atoms): 981 to 1,920 s each on 16 vCPUs (AMD EPYC, Intel Xeon).", "r²SCAN relaxation of the stack in the DFT code, 10 runs (377 atoms): 489 to 1,010 s each on 16 vCPUs (Intel Xeon)."]}